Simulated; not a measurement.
{"title": "The residual resistivity of Ta (bcc) with N between the sites, 3.0 for each 100 of all its sites", "composition, at.%": {"Ta": 97.1, "N": 2.9}, "the perfect crystal": "Ta (bcc), Im-3m (229)", "series": ["The residual resistivity of Ta (bcc) with N between the sites", "The residual resistivity of Ta (bcc) with defects, about 3 for each 100 of all the crystal's sites", "The residual resistivity of conductors with N between the sites, about 3 for each 100 of all the crystal's sites"], "method": "The Kubo–Greenwood formula, summed by our own script on the levels and velocities of plane-wave PAW DFT in VASP 6.6.1, in r²SCAN, PBEsol and LDA, all on structures that PBEsol relaxed at 520 eV on 2×2×2 k-points. Each method has one self-consistent run on each cell, on 8 other inequivalent k-points, at 400 eV, with a Gaussian smearing of 0.1 eV and the PBE PAW datasets N and Ta. The runs have no spin, and no moments were tried. A periodic cell conducts perfectly by itself, so each one's conductivity, as a mean over directions, was summed with an added scattering rate η of 0.1 to 0.5 eV (a Lorentzian's half width), and fitted to 1/(ρ + aη) + cη. The result is the cells' mean ρ, and the extrapolation is our own. The atoms are at rest, so it leaves out phonons, as well as grain boundaries, surfaces, spin–orbit coupling and localisation beyond the cell.", "structures found by": "Three supercells of different shapes each had 200 Ta sites. In each, 6 N atoms were put at random, but at least 2.45 Å apart, on images of one place. That place is the lowest that the learned potential PET-MAD found for a lone one, by relaxing it from 3 holes and points between neighbours. Each cell was shaken and relaxed on PET-MAD, and PBEsol then relaxed its atoms and its cell. The disorder is frozen in, and wasn't annealed. We didn't calculate whether the crystal would hold so much, or would hold it in this form, so a real film may instead have other defects, clusters or a second phase.", "our tests": "We compared about 680 of our results with about 3 defects for each 100 sites, in PBEsol, with the dilute limit by another method and program, which they needn't match exactly. In hosts with ample carriers, about 530 defects with no spin gave a median of 0.99 times that limit, with four fifths between 0.78 and 1.22 times, and all between 0.3 and 2.5. Another 70 weak scatterers, whose limit is under 5 µΩ·cm, gave 0.8 to 2.3 times, and 34 that were run with spin 0.2 to 1.9. In semimetals and other hosts with few carriers, 46 gave 0.1 to 3.3 times. That leaves out the cases that we call unresolved and ten whose guests lay in another place, and no larger amount was compared. The functionals share these errors, so their spread is no bound on them.", "lab check": "This method narrowly passed its lab check on crystals. r²SCAN (or PBEsol, for three with moments) was off by a factor of 1.32 on average, where our limit for passing is 1.35, against the measured residual resistivities of 21 crystals with 2 to 26% of vacancies or solutes. It gave 0.6 to 1.3 times the measured value, but 3.5 times for one nitride whose perfect crystal is unstable. It put in the right order all ten pairs that differ only in amount, and whose measured values differ by over 20%. None had interstitials or exchanged atoms, and none was of NiAl, TiN, Ru, Mo, Rh or Ir.", "results": {"r²SCAN": {"the residual resistivity, in µΩ·cm": 14.1, "the same from each cell alone, µΩ·cm": [13.3, 15.6, 13.5], "the same from η of 0.2 to 0.6 eV, µΩ·cm": 14.6, "the same for the perfect crystal, which should give zero, µΩ·cm": 0.0, "states at the Fermi level, per eV and atom": 1.1, "the perfect crystal's states there": 1.2}, "PBEsol": {"the residual resistivity, in µΩ·cm": 13.8, "the same from each cell alone, µΩ·cm": [13.2, 15.8, 12.5], "the same from η of 0.2 to 0.6 eV, µΩ·cm": 14.3, "the same for the perfect crystal, which should give zero, µΩ·cm": 0.0, "states at the Fermi level, per eV and atom": 1.1, "the perfect crystal's states there": 1.3}, "LDA": {"the residual resistivity, in µΩ·cm": 13.8, "the same from each cell alone, µΩ·cm": [13.6, 15.7, 12.3], "the same from η of 0.2 to 0.6 eV, µΩ·cm": 14.4, "the same for the perfect crystal, which should give zero, µΩ·cm": 0.0, "states at the Fermi level, per eV and atom": 1.1, "the perfect crystal's states there": 1.3}}, "the methods' range, as % of their mean": 2, "the resistivity over the number of defects for each 100 of all the sites, µΩ·cm": {"r²SCAN": 4.7, "PBEsol": 4.6, "LDA": 4.6}, "each element's rough share of the states at the Fermi level within the atoms' spheres, in r²SCAN, %": {"Ta": 100, "N": 0}, "the relaxed cells, in PBEsol": {"density, g/cm³": 17.0, "the perfect crystal's density, g/cm³": 17.1, "swelling over the perfect crystal with as many sites, % by volume (unsure by 0.5 points or more)": 1.1, "a guest's mean number of host atoms within 1.25 times its distance from the second nearest": {"Ta": 6.0}, "the largest principal strain of any cell against the perfect crystal, at equal volumes, % (unsure by up to 2 points)": 0.8, "rms move of the atoms from their sites, Å": 0.12, "shortest and typical distance from an atom of the first element to the nearest of the second, Å": {"N–N": [3.81, 5.03], "N–Ta": [2.01, 2.02], "Ta–Ta": [2.64, 2.8]}}, "the first cell": {"vectors, Å": [[-3.272, -6.559, -13.239], [3.265, -13.1, 6.612], [-14.726, -1.642, 4.966]], "atoms, Å": [["N", -11.45, -8.16, 6.57], ["N", -8.18, -14.75, -6.61], ["N", -1.64, -16.38, 1.66], ["N", -11.46, -9.86, 3.17], ["N", -13.1, -16.42, -1.58], ["N", -6.52, -13.1, 4.96], ["Ta", -9.83, -19.67, -3.24], ["Ta", -8.14, -17.99, -4.87], ["Ta", -6.61, -16.31, -6.6], ["Ta", -6.54, -19.68, -3.28], ["Ta", -4.91, -18.02, -4.95], ["Ta", -3.29, -16.4, -6.6], ["Ta", -1.68, -14.79, -8.22], ["Ta", -1.65, -18.03, -4.94], ["Ta", -14.77, -14.7, -4.64], ["Ta", -13.14, -13.17, -6.65], ["Ta", -14.67, -17.99, -1.61], ["Ta", -13.08, -16.43, -3.61], ["Ta", -11.43, -14.71, -4.97], ["Ta", -9.76, -13.18, -6.63], ["Ta", -8.18, -11.48, -8.31], ["Ta", -6.54, -9.84, -9.95], ["Ta", -4.91, -8.19, -11.6], ["Ta", -13.11, -19.68, 0.06], ["Ta", -11.54, -17.98, -1.58], ["Ta", -9.86, -16.43, -3.22], ["Ta", -8.19, -14.75, -4.59], ["Ta", -6.62, -13.18, -6.62], ["Ta", -4.92, -11.49, -8.29], ["Ta", -3.28, -9.84, -9.95], ["Ta", -8.2, -18.06, -1.59], ["Ta", -6.51, -16.44, -3.22], ["Ta", -4.91, -14.76, -4.94], ["Ta", -3.29, -13.13, -6.6], ["Ta", -1.69, -11.44, -8.2], ["Ta", -4.9, -18.06, -1.64], ["Ta", -3.28, -16.4, -3.28], ["Ta", -1.66, -14.78, -4.91], ["Ta", -0.05, -16.44, -3.19], ["Ta", -16.37, -9.86, -6.63], ["Ta", -14.74, -8.2, -8.24], ["Ta", -14.73, -11.48, -4.95], ["Ta", -13.1, -9.88, -6.62], ["Ta", -11.46, -8.23, -8.24], ["Ta", -14.66, -14.86, -1.6], ["Ta", -13.06, -13.09, -3.26], ["Ta", -11.47, -11.49, -4.97], ["Ta", -9.84, -9.88, -6.62], ["Ta", -8.19, -8.23, -8.28], ["Ta", -6.55, -6.58, -9.93], ["Ta", -13.1, -16.41, 0.44], ["Ta", -11.53, -14.84, -1.59], ["Ta", -9.88, -13.09, -3.25], ["Ta", -8.2, -11.5, -4.94], ["Ta", -6.57, -9.9, -6.64], ["Ta", -4.92, -8.24, -8.31], ["Ta", -3.28, -6.58, -9.93], ["Ta", -11.42, -18.08, 1.76], ["Ta", -9.84, -16.41, 0.08], ["Ta", -8.22, -14.77, -1.6], ["Ta", -6.52, -13.1, -3.24], ["Ta", -4.92, -11.5, -4.97], ["Ta", -3.29, -9.87, -6.64], ["Ta", -16.36, -9.87, -3.33], ["Ta", -8.18, -18.04, 1.68], ["Ta", -6.53, -16.43, 0.0], ["Ta", -4.89, -14.78, -1.65], ["Ta", -3.29, -13.13, -3.31], ["Ta", -1.65, -11.51, -4.97], ["Ta", -3.19, -16.39, 0.08], ["Ta", -1.64, -14.73, -1.62], ["Ta", -0.04, -13.08, -3.23], ["Ta", -0.07, -16.39, 0.1], ["Ta", -14.73, -8.23, -4.96], ["Ta", -13.09, -6.59, -6.59], ["Ta", -14.74, -11.5, -1.64], ["Ta", -13.09, -9.86, -3.31], ["Ta", -11.47, -8.23, -4.97], ["Ta", -9.83, -6.59, -6.6], ["Ta", -13.1, -13.13, 0.04], ["Ta", -11.47, -11.5, -1.63], ["Ta", -9.85, -9.85, -3.32], ["Ta", -8.21, -8.24, -4.97], ["Ta", -6.59, -6.65, -6.66], ["Ta", -4.91, -4.97, -8.25], ["Ta", -13.08, -16.38, 3.41], ["Ta", -11.42, -14.7, 1.75], ["Ta", -9.85, -13.13, 0.0], ["Ta", -8.2, -11.46, -1.68], ["Ta", -6.57, -9.85, -3.33], ["Ta", -4.93, -8.28, -4.99], ["Ta", -3.24, -6.65, -6.67], ["Ta", -9.81, -16.37, 3.35], ["Ta", -8.21, -14.8, 1.6], ["Ta", -6.54, -13.13, -0.05], ["Ta", -4.92, -11.47, -1.69], ["Ta", -3.29, -9.87, -3.34], ["Ta", -1.65, -8.22, -5.0], ["Ta", -6.51, -16.38, 3.29], ["Ta", -4.86, -14.78, 1.6], ["Ta", -3.3, -13.06, -0.06], ["Ta", -1.66, -11.45, -1.67], ["Ta", -0.07, -9.87, -3.38], ["Ta", -1.63, -14.36, 1.66], ["Ta", 0.04, -13.01, -0.02], ["Ta", 1.65, -14.69, 1.65], ["Ta", -16.36, -6.59, -3.28], ["Ta", -14.74, -8.2, -1.67], ["Ta", -13.08, -6.57, -3.29], ["Ta", -13.14, -9.84, -0.05], ["Ta", -11.47, -8.19, -1.65], ["Ta", -9.83, -6.56, -3.3], ["Ta", -8.19, -4.96, -4.96], ["Ta", -13.1, -13.07, 3.32], ["Ta", -11.46, -11.41, 1.68], ["Ta", -9.8, -9.82, -0.06], ["Ta", -8.2, -8.19, -1.69], ["Ta", -6.6, -6.62, -3.29], ["Ta", -4.91, -5.3, -4.97], ["Ta", -11.41, -14.69, 4.99], ["Ta", -9.78, -13.09, 3.29], ["Ta", -8.17, -11.47, 1.52], ["Ta", -6.53, -9.81, -0.07], ["Ta", -4.91, -8.2, -1.67], ["Ta", -3.26, -6.6, -3.3], ["Ta", -1.65, -4.93, -4.97], ["Ta", -9.81, -16.37, 6.62], ["Ta", -8.1, -14.67, 4.96], ["Ta", -6.52, -13.12, 2.93], ["Ta", -4.86, -11.42, 1.55], ["Ta", -3.28, -9.8, -0.04], ["Ta", -1.7, -8.18, -1.68], ["Ta", -4.97, -14.66, 4.96], ["Ta", -3.3, -13.03, 3.33], ["Ta", -1.62, -11.39, 1.65], ["Ta", -0.03, -9.8, 0.02], ["Ta", -1.67, -14.69, 4.95], ["Ta", 0.04, -13.01, 3.36], ["Ta", -13.07, -13.04, 6.6], ["Ta", -14.73, -4.92, -1.62], ["Ta", -14.8, -8.14, 1.57], ["Ta", -13.1, -6.53, -0.03], ["Ta", -11.44, -4.88, -1.66], ["Ta", -13.48, -9.83, 3.23], ["Ta", -11.46, -8.25, 1.6], ["Ta", -9.83, -6.53, -0.05], ["Ta", -8.18, -4.88, -1.67], ["Ta", -6.47, -3.27, -3.39], ["Ta", -11.43, -11.38, 4.84], ["Ta", -9.43, -9.83, 3.23], ["Ta", -8.13, -8.12, 1.55], ["Ta", -6.54, -6.52, -0.06], ["Ta", -4.93, -4.9, -1.68], ["Ta", -3.35, -3.25, -3.38], ["Ta", -11.45, -14.72, 8.26], ["Ta", -9.81, -13.07, 6.61], ["Ta", -8.06, -11.55, 4.98], ["Ta", -6.52, -9.86, 3.2], ["Ta", -4.9, -8.15, 1.59], ["Ta", -3.28, -6.51, -0.02], ["Ta", -1.67, -4.87, -1.68], ["Ta", -8.23, -14.76, 8.33], ["Ta", -6.53, -13.09, 6.99], ["Ta", -4.96, -11.52, 4.96], ["Ta", -3.23, -9.83, 3.26], ["Ta", -1.61, -8.17, 1.64], ["Ta", -0.05, -6.49, -0.01], ["Ta", -3.27, -13.07, 6.64], ["Ta", -1.65, -11.43, 4.99], ["Ta", 0.01, -9.79, 3.32], ["Ta", -0.01, -13.09, 6.61], ["Ta", 1.63, -11.44, 4.98], ["Ta", -14.76, -4.89, 1.64], ["Ta", -13.14, -6.51, 3.23], ["Ta", -11.45, -4.91, 1.63], ["Ta", -9.81, -3.26, 0.02], ["Ta", -13.03, -9.73, 6.59], ["Ta", -11.46, -8.26, 4.57], ["Ta", -9.79, -6.52, 3.24], ["Ta", -8.18, -4.89, 1.62], ["Ta", -6.54, -3.25, -0.03], ["Ta", -11.5, -11.48, 8.21], ["Ta", -9.86, -9.74, 6.58], ["Ta", -8.13, -8.15, 4.93], ["Ta", -6.55, -6.49, 3.23], ["Ta", -4.91, -4.87, 1.61], ["Ta", -3.28, -3.24, -0.05], ["Ta", -1.63, -1.61, -1.66], ["Ta", -9.84, -13.1, 9.93], ["Ta", -8.18, -11.46, 8.27], ["Ta", -6.47, -9.76, 6.63], ["Ta", -4.9, -8.18, 4.6], ["Ta", -3.22, -6.5, 3.23], ["Ta", -1.62, -4.88, 1.63], ["Ta", -0.01, -3.26, -0.02], ["Ta", -1.63, -8.18, 4.96], ["Ta", 0.0, -6.54, 3.32], ["Ta", -13.1, -3.27, 3.32], ["Ta", -13.03, -6.6, 6.59], ["Ta", -11.45, -4.94, 4.93], ["Ta", -9.83, -3.29, 3.33], ["Ta", -8.14, -1.67, 1.73], ["Ta", -8.19, -4.91, 4.95], ["Ta", -6.54, -3.28, 3.32], ["Ta", -4.91, -1.63, 1.64], ["Ta", -0.02, -19.64, -6.62]]}, "run_times": ["relaxations with the learned potential PET-MAD, and not DFT, 5 runs (55 to 206 atoms): 25 to 104 s each on 4 vCPUs (AMD EPYC).", "PBEsol relaxation, in VASP, 8 runs (200 to 206 atoms): 605 to 4,367 s each on 32 vCPUs (AMD EPYC).", "r²SCAN single point with optical matrix elements, in VASP, 6 runs (200 to 206 atoms): 2,791 to 4,612 s each on 32 vCPUs (AMD EPYC, Intel Xeon).", "PBEsol single point with optical matrix elements, in VASP, 6 runs (200 to 206 atoms): 971 to 3,079 s each on 32 vCPUs (AMD EPYC, Intel Xeon).", "LDA single point with optical matrix elements, in VASP, 6 runs (200 to 206 atoms): 1,399 to 3,461 s each on 32 vCPUs (AMD EPYC, Intel Xeon)."]}